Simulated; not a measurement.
{"formula": "Tl2PbMnCl6", "space_group": "P-1", "property": "band gap", "method": {"name": "HSE06, without phonons or spin–orbit coupling, but for the values that name the coupling", "program": "dft", "known_error": "In our tests on 44 magnetic insulators of 3d metals, HSE06 missed the measured gap, mostly an edge of absorption, by 0.7 eV on average, and was usually too wide."}, "notes": ["Whether the gap is direct is judged in the zone of the magnetic cell, which is twice as large as the crystal's primitive cell and folds its bands.", "Excitations within a partly filled d shell can absorb light far below this gap.", "That is with the moments along c, and is only an estimate, since a magnet's band edges may be other states in the two methods.", "The remaining notes are on the crystal's structure and ground state.", "r²SCAN+U+rVV10 can choose the wrong magnetic order, or give one to a crystal that really has none."], "values": {"band_gap_eV": 4.1, "gap_type": "indirect", "least_direct_gap_eV": 4.15, "band_gap_with_spin_orbit_eV": 3.72, "sizes_of_the_largest_moments_within_atomic_spheres_μB": {"Mn": 4.47}}, "structure": {"cell": {"a": 7.241, "b": 7.288, "c": 7.321, "alpha": 90.54, "beta": 117.69, "gamma": 119.36}, "sites": [["Tl", "2i", 0.4984, 0.26, 0.7284], ["Pb", "1a", 0, 0, 0], ["Mn", "1g", 0, 0.5, 0.5], ["Cl", "2i", 0.0206, 0.8099, 0.3416], ["Cl", "2i", 0.0545, 0.6936, 0.8244], ["Cl", "2i", 0.4731, 0.6911, 0.6965]], "relaxed_in": "r²SCAN+U+rVV10 (U = 1.7 eV on Mn)", "starting_structure": "a calculated one from the Alexandria database"}, "ground_state": {"method": "r²SCAN+U+rVV10", "program": "dft", "energy_above_hull_meV_per_atom": 42, "band_gap_eV": 3.5, "band_gap_with_spin_orbit_eV": 3.12, "magnetic_order": "antiferromagnetic"}, "notes_on_the_results": {"notes": ["The gap with spin–orbit coupling is HSE06's, less the 0.38 eV that the coupling takes from the gap in r²SCAN+U+rVV10 on this structure."]}, "run_times": {"this_property": ["HSE06 single point with band energies (20 atoms, 12 k-points, bands at 8 k-points, spin-polarised): 29 s on 16 vCPUs (AMD EPYC)."]}}